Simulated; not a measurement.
{"formula": "Nb2RhAu", "space_group": "P4/mmm", "property": "optical response and colour of a metal", "method": {"name": "r²SCAN", "program": "dft", "known_error": "In our tests on 21 metals, its reflectance near 633 nm missed the measured one by 4 percentage points in the median, but by 19 to 28 in copper, TiN and AuAl₂, and in an earlier test by 38 in VN."}, "notes": ["The spectrum is that of independent particles, without local fields or spin–orbit coupling. The free electrons' damping isn't calculated, but taken as 0.1 eV. The transitions between bands are smeared by 0.1 eV, and their lifetimes, which would smooth peaks and dips, are left out.", "A reflectance is a flat surface's at normal incidence, and the colour is that of its mirror reflection in daylight. They and ε are means over polarisations. The film is free-standing and has that mean ε, and the sunlight is AM1.5G. The sphere is far smaller than the wavelength, and a value for a range is a mean over photon energy. The dip is the lowest clear local minimum from 390 to 750 nm, and its place is only rough.", "r²SCAN puts the filled d bands of Au too high, so any transitions from them begin too low, in a true metal by some tenths of an eV.", "The lowest plasmon is taken as the first energy at which ε₁ rises through zero with an ε₂ under 2, or under 5 if that zero is sharp. The strongest peak of energy loss can lie far higher. Over 8 eV ε₁ often grazes zero, so the plasmon can be many eV wide, and another zero could have counted. Its energy hasn't been tested against measurement."], "structure": {"cell": {"a": 3.979, "c": 4.122}, "sites": [["Nb", "2e", 0, 0.5, 0.5], ["Rh", "1a", 0, 0, 0], ["Au", "1c", 0.5, 0.5, 0]], "relaxed_in": "r²SCAN", "starting_structure": "a calculated one from the Alexandria database"}, "values": {"unscreened_plasma_energy_of_free_electrons_eV": 6.1, "least_unscreened_plasma_energy_over_polarisations_eV": 5.88, "polarisation_of_plasmon_and_onset": "none, as they are those of the mean ε", "lowest_plasmon_eV": 13.17, "interband_onset_eV": null, "reflectance_percent": {"450 nm": 51, "550 nm": 64, "633 nm": 68, "650 nm": 68}, "permittivity_at_633_nm": {"ε1": -13, "ε2": 28}, "dip_in_reflectance": {"wavelength_nm": 460, "reflectance_percent": 51}, "interband_ε2": {"0.5 eV": 60, "0.75 eV": 44, "1 eV": 42, "1.25 eV": 43, "1.5 eV": 43, "2 eV": 26, "3 eV": 18, "5 eV": 9.8}, "plasmonic_quality_−ε1/ε2_at_633_nm": 0.45, "colour_CIELAB": {"L*": 83, "a*": 1, "b*": 10, "C*": 10}, "sunlight_absorbed_by_an_opaque_piece_percent": 34, "daylight_through_a_10_nm_film_percent": 20, "width_of_hyperbolic_range_eV": 0.0, "absorption_of_a_small_sphere_in_water_um2_per_um3": {"400 to 700 nm": 13, "700 to 1350 nm": 3.6}, "mean_interband_ε2_from_800_to_2500_nm": 44}, "ground_state": {"method": "r²SCAN", "program": "dft", "energy_above_hull_meV_per_atom": 1, "magnetic_order": "none"}, "notes_on_the_results": {"notes": ["The free electrons' plasma energy is 6.10 eV (6.2 across c and 5.9 along c). With the transitions between bands, the lowest plasmon lies at 13.17 eV, where the mean ε₁ rises through zero and ε₂, with the free electrons' part, is 1.6.", "The mean ε₂ of the transitions between bands is already over 1 at 0.3 eV, the lowest energy that is looked at, so no onset is given. A clear window, in which it stays under 1 just above the plasmon, is looked for only where the plasmon lies under 5 eV.", "At 633 nm, depending on the polarisation, it reflects 71% across c and 61% along c, a contrast of 10 points.", "The absorption of a small sphere of it in water has no strong, clear peak between 0.5 and 5 eV, but rises to 54 μm² per μm³ by 5 eV. The sphere's plasmon needs ε₁ near −3.5 and a small ε₂.", "From 2.53 eV to 4.29 eV, ε₁ is negative for one polarisation and positive for another. But to count as hyperbolic it has to be larger in size than ε₂ in both, and no such range is 0.05 eV wide. Within that stretch it comes nearest at 2.67 eV, where ε is −3.4 + 18i across c and 2.3 + 12i along c."]}, "run_times": {"this_property": ["r²SCAN single point with independent-particle optics (4 atoms, 896 k-points, 448-point k-mesh for the optics, 68 bands, k·p interpolation between the k-points): 31 s on 4 vCPUs (AMD EPYC)."]}}